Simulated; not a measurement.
{"material": "amorphous TiO₂", "defect": "Pb in place of Ti", "method": "These results are calculated by density functional theory, in the hybrid HSE06 unless a key names another functional. The film is modelled by 6 periodic cells, with no surface, which were chosen from 8 for a low energy and a wide gap. First the learned potential PET-MAD-S 1.6 quenched them from the melt at about 50 K/ps, with springs to keep hot anions from pairing. r²SCAN then aged each by keeping whichever of over 100 local disturbances lowered it, and r²SCAN+rVV10 relaxed it to zero stress. Plain r²SCAN then relaxed its atoms once more. Each site is a random Ti atom of a cell. The film only relaxes about the defect, and isn't melted or annealed with it, so an impurity that was there during growth may be bonded otherwise. Our plane-wave PAW DFT code relaxed each charge at fixed volume and spin, first in r²SCAN (500 eV) from distorted starts and from the neighbouring charges' structures, and then in HSE06 (450 eV) from the best of those, at Γ. Spin–orbit coupling and zero-point motion are left out. Charged cells have Kumagai and Oba's correction, and vertical levels that of Gake et al., both in our own code, with the film's dielectric constants from perturbation theory in r²SCAN, at Γ in one to three of its cells.", "known_error": "In our tests, mostly on vacancies, H and main-group guests in oxides and nitrides, a site's thermodynamic level in HSE06 moved by 0.05 eV in VASP at the same structures (root mean square), by 0.2 in a cell four times as large, and by 0.2 with 60% more starts, which moved a mean of six sites by 0.1. Most hardly moved, and a few by 1 eV or more. Those starts moved HSE06's vertical levels by 0.4 eV, and formation energies in both HSE06 and r²SCAN by 0.2, apart from two sites in Si₃N₄. Where we compared them, HSE06's gaps of such cells lay from about 1.5 eV under measured ones (SiO₂ and AlN) to about 1 over (Nb₂O₅), so whether a level near an edge is in a real film's gap isn't settled.", "check_against_measurements": "In HSE06, eleven vertical levels in amorphous oxides were 0.9 eV from measured absorption, photoemission and detrapping energies (root mean square), which misses our bar of 0.6, though an absorption also has the attraction that these leave out. The error in a change was 1.2 eV, against 2.1 for predicting none. HSE06's thermodynamic levels in two silicate glasses failed against redox potentials in melts: under 80% of pairs were in order, and changes were worse than predicting none. A melt compensates each charge and these cells don't, and the errors follow the defect's charge, by about 1 eV for each unit.", "definitions": "A level is the Fermi level at which two relaxed charges are equal in energy, whatever barrier lies between them. A vertical level keeps the atoms of its first charge, and has no attraction between electron and hole. Each method's edges are its own highest filled and lowest empty levels of the same cell with nothing added. They can be tail states, and they and the film's own traps can lie on the miscoordinated atoms that a fast quench leaves. U is the level at which a charge gains an electron less that at which it loses one. It is given only at sites where every carrier is on or beside the defect, and the spin on the Pb changes in both steps with no bond between anions made or broken, so its mean needn't be the difference of the mean levels. A carrier counts as spread if under about half of it lies in a sphere of 15 atoms' volume. So small a cell can't hold a shallow, hydrogen-like state. A state with no unpaired electron is spin-restricted. Each method has its own state of each charge, which is the lowest that it found, except that one with a spread carrier has to be 0.7 eV lower to count, and one with a carrier trapped elsewhere 0.5 eV. Charges that weren't tried can be lower, as the film itself can trap further carriers. A bond is any contact within 0.45 Å of the covalent radii's sum that no third atom bridges at over 80°. Formation energies have the Fermi level at the method's own valence edge, and exchange atoms with fcc Pb and ω-Ti. They leave out what the glass itself gained, where undoing the defect shows a gain. If the Pb held all the change, its formal valence would be the charge plus 4. An atom's spin or share is that in its Voronoi cell.", "charges_tried": ["+1", "0", "−1", "−2"], "site": "6 of 6", "place_angstrom": [9.21, 8.47, 4.88], "bonds_of_the_Ti_that_was_there_in_r2scan": "O at 1.80, O at 1.87, O at 1.88, O at 1.90, O at 2.10 Å", "the_host_cells_atoms_by_number_of_bonds_in_r2scan": {"O": {"2": 15, "3": 45, "4": 12}, "Ti": {"5": 8, "6": 23, "7": 5}}, "structure_before_relaxing_made_from_the_r2scan_host": {"lattice_angstrom": [[10.582, -0.169, -0.152], [-0.168, 10.951, 0.12], [-0.153, 0.122, 10.548]], "positions_angstrom": {"O1": [-0.01, 3.15, 8.22], "O2": [9.37, 5.27, 8.88], "O3": [4.66, -0.02, 1.69], "O4": [3.52, 3.83, 6.7], "O5": [1.16, 2.45, 2.52], "O6": [7.96, 3.39, 7.78], "O7": [9.93, 7.89, 6.51], "O8": [0.43, 7.26, 8.75], "O9": [1.83, 9.92, 9.15], "O10": [1.32, 9.81, 6.56], "O11": [4.61, 10.17, 10.16], "O12": [5.74, 5.97, 4.16], "O13": [5.62, 3.78, 8.56], "O14": [8.03, 3.57, 0.27], "O15": [0.67, 0.61, 4.63], "O16": [9.16, 1.46, 3.09], "O17": [7.42, 1.65, 5.21], "O18": [1.47, 5.74, 0.22], "O19": [4.72, 2.76, 0.78], "O20": [10.18, -0.33, 0.87], "O21": [1.76, 2.77, 5.14], "O22": [5.36, 8.09, 8.54], "O23": [0.26, 4.29, 3.61], "O24": [9.64, 9.71, 8.53], "O25": [5.68, 10.99, 4.35], "O26": [4.63, 3.5, 3.89], "O27": [6.1, 4.71, 1.46], "O28": [6.47, 1.17, 0.17], "O29": [2.71, 4.11, 1.88], "O30": [10.23, 8.82, 3.35], "O31": [8.55, 1.42, 9.38], "O32": [7.33, 10.29, 2.22], "O33": [3.77, 10.02, 7.43], "O34": [6.11, 7.77, 0.71], "O35": [7.59, 6.44, 2.45], "O36": [2.42, 8.8, 2.45], "O37": [0.41, 1.0, 9.59], "O38": [1.6, 11.02, 2.26], "O39": [7.51, 7.66, 5.13], "O40": [1.88, 4.78, 8.23], "O41": [8.64, 7.13, 0.03], "O42": [3.81, 5.35, 9.89], "O43": [2.73, 7.62, 7.74], "O44": [9.64, 6.5, 4.27], "O45": [8.19, 5.31, 6.35], "O46": [0.36, 5.3, 6.32], "O47": [4.0, 1.53, 8.75], "O48": [7.36, 9.68, 10.12], "O49": [9.75, 5.23, 1.09], "O50": [1.84, 1.57, 7.21], "O51": [6.51, 9.68, 6.74], "O52": [2.88, 5.04, 4.55], "O53": [3.11, 10.13, 4.9], "O54": [6.7, 5.86, 9.69], "O55": [5.56, 5.92, 6.8], "O56": [6.58, 1.99, 2.82], "O57": [8.51, 10.13, 4.84], "O58": [3.34, 1.38, 3.77], "O59": [4.65, 8.32, 5.73], "O60": [1.79, 7.45, 5.09], "O61": [7.66, 7.31, 7.89], "O62": [5.93, 3.48, 5.94], "O63": [0.57, 8.12, 0.8], "O64": [5.29, 8.68, 2.81], "O65": [2.96, 7.82, 10.3], "O66": [0.15, 3.09, 0.41], "O67": [2.66, 1.29, 0.13], "O68": [7.97, 4.11, 4.16], "O69": [9.87, 2.75, 5.64], "O70": [4.68, 1.25, 6.09], "O71": [1.31, 6.26, 2.64], "O72": [4.0, 6.35, 1.9], "Ti73": [6.78, 5.05, 8.0], "Ti74": [7.83, 5.43, 0.76], "Ti75": [2.17, 0.76, 5.47], "Ti76": [6.95, 7.91, 9.56], "Ti77": [10.16, 6.58, 10.28], "Ti78": [2.37, 7.3, 1.41], "Ti79": [5.65, 1.98, 4.56], "Ti80": [6.58, 2.72, 1.18], "Ti81": [0.74, 4.36, 1.75], "Ti82": [4.63, 4.91, 5.28], "Ti83": [11.09, 9.3, 1.92], "Ti84": [7.84, 5.87, 4.22], "Ti85": [0.95, 1.36, 0.87], "Ti86": [4.27, 4.63, 0.94], "Ti87": [-0.04, 2.32, 4.13], "Ti88": [3.79, 9.01, 8.99], "Ti89": [0.86, 6.01, 4.39], "Ti90": [5.02, 10.27, 5.98], "Ti91": [7.78, 0.33, 3.63], "Ti92": [4.69, 2.73, 7.41], "Ti93": [8.13, 3.26, 5.85], "Ti94": [9.2, 3.14, 9.23], "Ti95": [3.24, 10.59, 3.04], "Ti96": [9.7, 6.07, 7.18], "Ti97": [6.29, 7.83, 6.63], "Ti98": [2.78, 3.29, 3.62], "Ti99": [4.68, 1.02, -0.04], "Ti100": [2.35, 6.23, 9.11], "Ti101": [1.21, 3.59, 6.98], "Ti102": [0.48, 9.05, 8.02], "Ti103": [9.09, -0.21, 9.76], "Ti104": [2.06, 0.79, 8.9], "Ti105": [2.75, 8.54, 6.1], "Ti106": [5.65, 6.99, 2.47], "Ti107": [5.99, 9.63, 1.24], "Pb108": [9.21, 8.47, 4.88]}}, "gap_in_hse06_ev": 4.19, "gap_in_r2scan_ev": 2.93, "levels": [{"charges": "+1/0", "above_valence_edge_in_hse06_ev": 1.43, "below_conduction_edge_in_hse06_ev": 2.76, "above_valence_edge_in_r2scan_ev": 0.75, "notes_on_hse06": ["Here a carrier lies mainly on the film's atoms beyond the defect's first neighbours at charge +1, in a trap that the film has anyway or that the defect made."]}, {"charges": "0/−1", "above_valence_edge_in_hse06_ev": 2.58, "below_conduction_edge_in_hse06_ev": 1.61, "above_valence_edge_in_r2scan_ev": 1.76}, {"charges": "−1/−2", "above_valence_edge_in_hse06_ev": 1.93, "below_conduction_edge_in_hse06_ev": 2.26, "above_valence_edge_in_r2scan_ev": 1.28}, {"charges": "0/−2", "above_valence_edge_in_hse06_ev": 2.25, "below_conduction_edge_in_hse06_ev": 1.93, "above_valence_edge_in_r2scan_ev": 1.52}], "vertical_levels": [{"from_charge": "0", "to_charge": "−1", "above_valence_edge_in_hse06_ev": 3.74, "below_conduction_edge_in_hse06_ev": 0.45}, {"from_charge": "−1", "to_charge": "0", "above_valence_edge_in_hse06_ev": 1.39, "below_conduction_edge_in_hse06_ev": 2.79}, {"from_charge": "−1", "to_charge": "−2", "above_valence_edge_in_hse06_ev": 3.14, "below_conduction_edge_in_hse06_ev": 1.05}, {"from_charge": "−2", "to_charge": "−1", "above_valence_edge_in_hse06_ev": 0.73, "below_conduction_edge_in_hse06_ev": 3.45}], "u_by_charge_in_hse06_ev": {"−1": -0.65}, "states_in_hse06": [{"charge": "+1", "unpaired_electrons": 1, "carriers": "some trapped elsewhere in the film", "lowest_of_the_charges_tried_at_fermi_levels": "below 1.43 eV", "formation_energy_in_r2scan_ev": 6.82, "correction_included_in_hse06_ev": 0.13, "bonds_of_the_added_Pb": "O at 2.02, O at 2.05, O at 2.06, O at 2.20, O at 2.29 Å", "atoms_with_most_spin": [{"atom": "O6", "spin": 0.57, "from_the_added_atom_angstrom": 6.0, "bonds": "Ti at 2.00, Ti at 2.00, Ti at 2.17 Å"}, {"atom": "O45", "spin": 0.44, "from_the_added_atom_angstrom": 4.0, "bonds": "Ti at 2.03, Ti at 2.10, Ti at 2.11 Å"}], "other_minima": [{"uncorrected_energy_over_this_in_hse06_ev": 0.07, "unpaired_electrons": 1}, {"uncorrected_energy_over_this_in_hse06_ev": 0.73, "unpaired_electrons": 1, "carriers": "on or beside the defect"}, {"uncorrected_energy_over_this_in_hse06_ev": 1.29, "unpaired_electrons": 1, "carriers": "on or beside the defect"}], "unpaired_electrons_tried_in_either_method": [1], "starts": {"HSE06": 5, "r²SCAN": 16}, "largest_force_ev_per_angstrom": 0.023, "relaxed_positions_of_atoms_that_moved_over_0.15_angstrom": {"O2": [9.49, 5.13, 9.19], "O4": [3.16, 3.7, 7.17], "O7": [10.09, 7.47, 6.79], "O8": [0.4, 7.26, 9.04], "O10": [1.05, 9.6, 6.51], "O12": [5.75, 6.09, 4.05], "O17": [7.3, 1.75, 5.2], "O26": [4.73, 3.54, 3.74], "O30": [10.35, 8.96, 3.38], "O40": [1.39, 5.18, 8.15], "O42": [3.68, 5.24, 9.83], "O43": [2.61, 7.69, 7.82], "O45": [8.42, 5.11, 6.79], "O46": [0.43, 5.04, 6.08], "O49": [9.73, 5.2, 1.25], "O50": [1.73, 1.45, 7.16], "O52": [3.03, 4.95, 4.66], "O57": [8.45, 10.32, 4.94], "O61": [7.61, 7.52, 7.91], "O62": [5.68, 3.48, 5.95], "O63": [0.57, 8.08, 0.97], "O68": [7.9, 4.3, 4.32], "O69": [9.82, 2.62, 5.57], "O71": [1.42, 6.17, 2.7], "Ti77": [10.13, 6.58, 10.52], "Ti82": [4.79, 4.99, 5.11], "Ti84": [7.83, 6.06, 4.1], "Ti94": [9.41, 3.1, 9.35], "Ti96": [10.2, 5.71, 7.54], "Ti100": [2.31, 6.3, 9.24], "Ti102": [0.5, 8.96, 8.16], "Ti106": [5.63, 7.11, 2.36], "Pb108": [9.46, 8.6, 5.2]}}, {"charge": "0", "unpaired_electrons": 0, "lowest_of_the_charges_tried_at_fermi_levels": "above 1.43 eV and below 2.25 eV", "formation_energy_in_r2scan_ev": 7.58, "bonds_of_the_added_Pb": "O at 2.00, O at 2.04, O at 2.05, O at 2.16, O at 2.28 Å", "unpaired_electrons_tried_in_either_method": [0], "starts": {"HSE06": 2, "r²SCAN": 10}, "largest_force_ev_per_angstrom": 0.019, "relaxed_positions_of_atoms_that_moved_over_0.15_angstrom": {"O2": [9.46, 5.16, 9.09], "O4": [3.17, 3.71, 7.13], "O7": [10.15, 7.58, 6.7], "O8": [0.39, 7.3, 8.97], "O10": [1.19, 9.71, 6.53], "O30": [10.35, 8.96, 3.35], "O40": [1.36, 5.16, 8.13], "O42": [3.64, 5.23, 9.8], "O45": [8.49, 5.29, 6.59], "O46": [0.46, 5.07, 6.04], "O52": [3.01, 4.97, 4.64], "O57": [8.44, 10.36, 4.9], "O61": [7.66, 7.59, 7.9], "O62": [5.72, 3.51, 6.0], "O68": [7.89, 4.24, 4.34], "Ti77": [10.14, 6.56, 10.43], "Ti82": [4.76, 4.98, 5.15], "Ti96": [10.09, 5.78, 7.38], "Pb108": [9.37, 8.59, 5.12]}}, {"charge": "−1", "unpaired_electrons": 1, "carriers": "on or beside the defect", "formation_energy_in_r2scan_ev": 9.34, "correction_included_in_hse06_ev": -0.07, "bonds_of_the_added_Pb": "O at 2.08, O at 2.12, O at 2.22, O at 2.35 Å", "atoms_with_most_spin": [{"atom": "Pb108", "spin": 0.32}, {"atom": "O57", "spin": 0.16, "from_the_added_atom_angstrom": 2.1, "bonds": "Ti at 1.72, Pb at 2.08 Å"}, {"atom": "O7", "spin": 0.16, "from_the_added_atom_angstrom": 2.2, "bonds": "Ti at 1.82, Ti at 2.00, Pb at 2.22 Å"}], "unpaired_electrons_tried_in_either_method": [1], "starts": {"HSE06": 3, "r²SCAN": 16}, "largest_force_ev_per_angstrom": 0.02, "relaxed_positions_of_atoms_that_moved_over_0.15_angstrom": {"O2": [9.4, 5.18, 9.06], "O4": [3.22, 3.75, 7.1], "O7": [10.26, 7.46, 6.75], "O8": [0.45, 7.26, 9.04], "O16": [9.14, 1.58, 2.98], "O17": [7.28, 1.82, 5.16], "O30": [10.18, 8.92, 3.17], "O40": [1.39, 5.15, 8.14], "O42": [3.66, 5.23, 9.82], "O44": [9.77, 6.46, 4.19], "O45": [8.48, 5.3, 6.51], "O46": [0.49, 5.02, 6.04], "O57": [8.31, 10.52, 4.87], "O62": [5.71, 3.52, 5.94], "O68": [7.88, 4.27, 4.29], "O69": [9.77, 2.62, 5.54], "Ti77": [10.14, 6.55, 10.45], "Ti82": [4.72, 4.99, 5.16], "Ti84": [8.01, 6.03, 4.26], "Ti91": [7.68, 0.5, 3.54], "Ti96": [10.14, 5.75, 7.37], "Ti102": [0.56, 8.94, 8.13], "Pb108": [9.49, 8.84, 5.18]}}, {"charge": "−2", "unpaired_electrons": 0, "carriers": "on or beside the defect", "lowest_of_the_charges_tried_at_fermi_levels": "above 2.25 eV", "formation_energy_in_r2scan_ev": 10.62, "correction_included_in_hse06_ev": -0.08, "bonds_of_the_added_Pb": "O at 2.13, O at 2.29, O at 2.54 Å", "unpaired_electrons_tried_in_either_method": [0, 2], "starts": {"HSE06": 1, "r²SCAN": 27}, "largest_force_ev_per_angstrom": 0.015, "relaxed_positions_of_atoms_that_moved_over_0.15_angstrom": {"O2": [9.42, 5.18, 9.04], "O4": [3.33, 3.77, 6.97], "O7": [10.37, 7.39, 6.72], "O8": [0.48, 7.29, 9.1], "O12": [5.47, 6.01, 4.12], "O15": [0.51, 0.59, 4.68], "O16": [9.15, 1.51, 2.94], "O17": [7.28, 1.69, 5.01], "O24": [9.81, 9.68, 8.44], "O25": [5.37, 11.04, 4.22], "O28": [6.37, 1.42, -0.09], "O30": [10.34, 8.95, 3.43], "O32": [7.12, 10.55, 1.72], "O39": [7.43, 7.53, 5.22], "O40": [1.47, 5.18, 8.11], "O42": [3.67, 5.27, 9.81], "O43": [2.64, 7.72, 7.83], "O44": [9.84, 6.42, 4.18], "O45": [8.47, 5.29, 6.42], "O46": [0.48, 4.96, 6.04], "O48": [7.56, 9.58, 9.8], "O56": [6.4, 2.09, 2.67], "O57": [7.83, 10.05, 4.13], "O60": [1.97, 7.38, 5.12], "O63": [0.57, 8.05, 0.99], "O68": [7.86, 4.24, 4.23], "O69": [9.64, 2.57, 5.52], "Ti73": [6.96, 5.14, 7.99], "Ti77": [10.16, 6.57, 10.48], "Ti80": [6.48, 2.83, 1.07], "Ti84": [8.14, 6.03, 4.37], "Ti91": [7.58, 0.52, 3.25], "Ti96": [10.18, 5.76, 7.33], "Ti100": [2.29, 6.32, 9.23], "Ti101": [1.39, 3.59, 6.94], "Ti102": [0.6, 8.9, 8.09], "Ti107": [5.78, 9.58, 1.26], "Pb108": [9.34, 9.34, 5.45]}}]}